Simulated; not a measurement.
{"material": "amorphous B₂O₃ on SiGe", "family": "amorphous insulators on silicon, germanium and other cubic channels", "design": {"channel": "SiGe", "host": "B", "guest": null, "share": 0.3, "nitrogen": 0}, "what": "one periodic stack of amorphous B₂O₃ and SiGe(001), with two interfaces", "formula": "B60Ge44O106Si44", "method": "A stack is periodic, with two abrupt interfaces on SiGe(001), and has no native oxide, interlayer, hydrogen or fixed charge. The insulator has just enough extra anions to take the electrons of the faces' cut bonds. The channel is an unstrained, ordered cell of eight atoms, and not a random alloy. The insulator was melted and quenched between the faces by the learned potential PET-MAD, with every mass set to 25 u, under restraints that keep the channel whole, its back bonds free of anions, the anions apart and the film unpolarised. Then r²SCAN relaxed it for up to about eight steps at one k-point, with the channel's inner planes held, and lined up the two sides by the potentials at their atoms. The insulator's edges are medians over 6 cells of the glass alone, which PET-MAD quenched and r²SCAN relaxed. They are from PBE0 with 1/ε∞ of exact exchange, in one snapshot of PET-MAD's zero-point and 300 K vibrations. The channel's edges are HSE06's at r²SCAN's lattice, with the valence edge raised as spin–orbit coupling raises r²SCAN's. The code is our DFT code, but for the channel's lattice and spin–orbit shift and the glass's ε∞, which are VASP's.", "check_against_measurements": {"summary": "This method failed its check, against internal photoemission from one group on 12 channels and photoemission from seven groups on silicon. Between channels, a change in the insulator's conduction edge over the channel's valence edge was 0.68 eV off (root mean square), where 0.5 was allowed and predicting no change gives 0.70. A change of insulator was 0.69 eV off for electrons, against 0.64, and 0.87 for holes, against 0.92. Without silica, both were about twice as far off as predicting no change. Against internal photoemission, the conduction edges of insulators other than silica lay 0.5 eV too low on silicon, on average, and 0.5 eV too high on germanium. Barriers for holes were 0.7 eV too high on average, and Al₂O₃'s and HfO₂'s on silicon 0.9 to 2.3 eV too high. Nine of the alloy channels weren't compared, SiGe among them. The channel's gap, which the barrier for electrons subtracts, is unchecked, as are the density, the permittivity and the bonds.", "properties": {}}, "caveats": ["The potential feels no long-range field, and it sets where the ions near the interface end up, and so the interface's dipole. Melting eight pairs again in r²SCAN moved their mean barriers by up to 0.7 eV, and the standard errors leave that out.", "A stack has a gap if r²SCAN gives it over 0.3 eV at its one k-point. The others are averaged in, and the mean is unsound if they are the majority.", "By our own rule, a cell is partly crystallised if its cations' strongest Bragg peak is over half a perfect crystal's. Glassy ones have 0.15 to 0.4 of it, and some lie between.", "The hybrid's gaps of these glasses can miss those of real films by about 2 eV either way. Silica's is 9.9 eV against a measured 8.9 (Afanas'ev and Stesmans, 2000)."], "this_stack": {"electron_barrier_ev": 4.088, "hole_barrier_ev": 5.415, "r2scan_gap_at_one_k_point_ev": 0.166}, "mean_of_all_stacks": {"electron_barrier_ev": 4.162, "hole_barrier_ev": 5.341, "percent_with_a_gap": 90.0}, "partly_crystallised": false, "strongest_bragg_peak_of_the_cations": 0.181, "mean_atom_of_the_channel_faces": {"bonds_to_insulator_anions": 2.0, "bonds_to_insulator_cations": 0.0, "bonds_along_the_face": 0.0, "share_with_under_four_bonds": 0.188}, "largest_force_left_ev_angstrom": 0.351, "quench_ps": 13.8, "structure_from_learned_potential": {"lattice_angstrom": [[11.106, 0.0, 0.0], [0.0, 11.106, 0.0], [0.0, 0.0, 35.028]], "sites_fractional": [["Si", 0.054, 0.0473, 0.3972], ["Ge", 0.2537, 0.2553, 0.3821], ["Si", 0.0268, 0.5221, 0.395], ["Ge", 0.2382, 0.7458, 0.4033], ["Si", 0.5456, 0.0192, 0.4], ["Ge", 0.7349, 0.2424, 0.3872], ["Si", 0.4594, 0.4592, 0.3958], ["Ge", 0.7425, 0.7803, 0.3987], ["Si", 0.1179, 0.3866, 0.3508], ["Ge", 0.3926, 0.1112, 0.3568], ["Si", 0.1258, 0.8813, 0.3585], ["Ge", 0.3763, 0.6283, 0.3599], ["Si", 0.6073, 0.3766, 0.3536], ["Ge", 0.8918, 0.1242, 0.357], ["Si", 0.6224, 0.885, 0.3531], ["Ge", 0.8702, 0.6295, 0.3615], ["Si", 0.002, 0.252, 0.3154], ["Ge", 0.2509, 0.9978, 0.3175], ["Si", 0.9995, 0.7526, 0.3197], ["Ge", 0.2529, 0.5089, 0.3159], ["Si", 0.4998, 0.2448, 0.3153], ["Ge", 0.7553, 0.005, 0.3165], ["Si", 0.5019, 0.7493, 0.3182], ["Ge", 0.7455, 0.5039, 0.319], ["Si", 0.1223, 0.125, 0.2774], ["Ge", 0.3778, 0.375, 0.2774], ["Si", 0.1223, 0.625, 0.2774], ["Ge", 0.3778, 0.875, 0.2774], ["Si", 0.6223, 0.125, 0.2774], ["Ge", 0.8778, 0.375, 0.2774], ["Si", 0.6223, 0.625, 0.2774], ["Ge", 0.8778, 0.875, 0.2774], ["Si", 0.0027, 0.0, 0.2378], ["Ge", 0.2472, 0.25, 0.2378], ["Si", 0.0027, 0.5, 0.2378], ["Ge", 0.2472, 0.75, 0.2378], ["Si", 0.5027, 0.0, 0.2378], ["Ge", 0.7472, 0.25, 0.2378], ["Si", 0.5027, 0.5, 0.2378], ["Ge", 0.7472, 0.75, 0.2378], ["Si", 0.1223, 0.375, 0.1982], ["Ge", 0.3778, 0.125, 0.1982], ["Si", 0.1223, 0.875, 0.1982], ["Ge", 0.3778, 0.625, 0.1982], ["Si", 0.6223, 0.375, 0.1982], ["Ge", 0.8778, 0.125, 0.1982], ["Si", 0.6223, 0.875, 0.1982], ["Ge", 0.8778, 0.625, 0.1982], ["Si", 0.0027, 0.25, 0.1585], ["Ge", 0.2472, 0.0, 0.1585], ["Si", 0.0027, 0.75, 0.1585], ["Ge", 0.2472, 0.5, 0.1585], ["Si", 0.5027, 0.25, 0.1585], ["Ge", 0.7472, 0.0, 0.1585], ["Si", 0.5027, 0.75, 0.1585], ["Ge", 0.7472, 0.5, 0.1585], ["Si", 0.1223, 0.125, 0.1189], ["Ge", 0.3778, 0.375, 0.1189], ["Si", 0.1223, 0.625, 0.1189], ["Ge", 0.3778, 0.875, 0.1189], ["Si", 0.6223, 0.125, 0.1189], ["Ge", 0.8778, 0.375, 0.1189], ["Si", 0.6223, 0.625, 0.1189], ["Ge", 0.8778, 0.875, 0.1189], ["Si", 0.0011, 0.9979, 0.078], ["Ge", 0.2459, 0.2527, 0.0793], ["Si", 0.9996, 0.5016, 0.0781], ["Ge", 0.2463, 0.7511, 0.0793], ["Si", 0.5074, 0.9966, 0.0784], ["Ge", 0.7541, 0.2416, 0.0768], ["Si", 0.4994, 0.5025, 0.0809], ["Ge", 0.7477, 0.7529, 0.0781], ["Si", 0.1178, 0.3723, 0.0386], ["Ge", 0.3797, 0.1264, 0.0424], ["Si", 0.1123, 0.8632, 0.0398], ["Ge", 0.3805, 0.628, 0.0403], ["Si", 0.6206, 0.3782, 0.044], ["Ge", 0.8771, 0.1065, 0.0321], ["Si", 0.6292, 0.8779, 0.0364], ["Ge", 0.8863, 0.6376, 0.0378], ["Si", 0.0294, 0.222, 0.9969], ["Ge", 0.2328, 0.0125, 0.0055], ["Si", 0.0314, 0.7215, 0.9854], ["Ge", 0.2443, 0.5081, 0.9983], ["Si", 0.515, 0.2443, 0.0057], ["Ge", 0.8044, 0.9541, 0.9638], ["Si", 0.5177, 0.736, 0.9994], ["Ge", 0.72, 0.5259, 0.0052], ["O", 0.635, 0.1324, 0.4085], ["B", 0.1296, 0.6251, 0.6052], ["B", 0.6646, 0.0575, 0.6771], ["O", 0.4731, 0.8443, 0.812], ["O", 0.2857, 0.159, 0.8723], ["O", 0.7451, 0.5806, 0.7679], ["B", 0.2724, 0.5479, 0.4872], ["O", 0.3315, 0.9683, 0.8445], ["O", 0.3046, 0.7882, 0.5261], ["O", 0.95, 0.3683, 0.6344], ["O", 0.6104, 0.6309, 0.9859], ["O", 0.025, 0.3143, 0.7216], ["O", 0.1884, 0.6243, 0.5015], ["B", 0.5786, 0.7653, 0.5239], ["B", 0.173, 0.6252, 0.8708], ["B", 0.7397, 0.6005, 0.6125], ["B", 0.5344, 0.652, 0.5897], ["B", 0.5417, 0.838, 0.7794], ["O", 0.6609, 0.7707, 0.4411], ["B", 0.8654, 0.1425, 0.5407], ["B", 0.3367, 0.6924, 0.6226], ["O", 0.3985, 0.547, 0.7671], ["O", 0.3806, 0.5918, 0.4745], ["B", 0.2646, 0.7324, 0.6909], ["O", 0.4335, 0.1002, 0.5295], ["O", 0.9845, 0.4512, 0.4331], ["B", 0.8085, 0.3258, 0.5066], ["B", 0.2905, 0.1746, 0.7769], ["O", 0.9333, 0.6593, 0.9562], ["B", 0.797, 0.6958, 0.5212], ["O", 0.7643, 0.3897, 0.7985], ["O", 0.355, 0.361, 0.4059], ["O", 0.4023, 0.0874, 0.6487], ["O", 0.1146, 0.9301, 0.9037], ["B", 0.3483, 0.8545, 0.9488], ["O", 0.6881, 0.956, 0.4772], ["B", 0.513, 0.0469, 0.5542], ["O", 0.9115, 0.7416, 0.5257], ["O", 0.1941, 0.5573, 0.7474], ["O", 0.0274, 0.9238, 0.5775], ["O", 0.0676, 0.2157, 0.6626], ["B", 0.7988, 0.2758, 0.8014], ["O", 0.1501, 0.927, 0.7352], ["B", 0.8456, 0.9954, 0.653], ["O", 0.2432, 0.6027, 0.6159], ["B", 0.0324, 0.9279, 0.9331], ["B", 0.6892, 0.5097, 0.5022], ["B", 0.4594, 0.5217, 0.7993], ["O", 0.7438, 0.6912, 0.6394], ["O", 0.6249, 0.0165, 0.5414], ["O", 0.2763, 0.5917, 0.8515], ["O", 0.5269, 0.9226, 0.752], ["B", 0.895, 0.3738, 0.4441], ["B", 0.5106, 0.0114, 0.7265], ["O", 0.3299, 0.4329, 0.7141], ["B", 0.9394, 0.4802, 0.6182], ["B", 0.0446, 0.2126, 0.7005], ["B", 0.2443, 0.86, 0.7492], ["O", 0.2978, 0.2343, 0.5027], ["B", 0.4623, 0.2627, 0.933], ["O", 0.776, 0.6037, 0.9179], ["O", 0.1353, 0.1276, 0.9846], ["O", 0.7794, 0.8075, 0.9413], ["O", 0.8214, 0.2575, 0.5379], ["B", 0.1299, 0.4157, 0.8842], ["O", 0.0575, 0.8464, 0.962], ["O", 0.4779, 0.0213, 0.5904], ["O", 0.1418, 0.7399, 0.8763], ["O", 0.0983, 0.5323, 0.8823], ["B", 0.7881, 0.4662, 0.768], ["O", 0.6071, 0.0709, 0.711], ["B", 0.0496, 0.2959, 0.6338], ["O", 0.3005, 0.7807, 0.7259], ["B", 0.6186, 0.1189, 0.9489], ["O", 0.6144, 0.1521, 0.9867], ["B", 0.3671, 0.7738, 0.5588], ["B", 0.3609, 0.8947, 0.8134], ["O", 0.0101, 0.9948, 0.4384], ["O", 0.5301, 0.8163, 0.4934], ["O", 0.8518, 0.4215, 0.7383], ["O", 0.6941, 0.0344, 0.9362], ["O", 0.9336, 0.9983, 0.9343], ["B", 0.1982, 0.7438, 0.5123], ["O", 0.2952, 0.8085, 0.9164], ["O", 0.337, 0.2379, 0.6891], ["O", 0.9694, 0.2887, 0.9599], ["O", 0.497, 0.7291, 0.5554], ["O", 0.9293, 0.8114, 0.4639], ["B", 0.3803, 0.1239, 0.6849], ["O", 0.2749, 0.1872, 0.5684], ["O", 0.0522, 0.1011, 0.7167], ["O", 0.8262, 0.1703, 0.8042], ["B", 0.8282, 0.6963, 0.9385], ["O", 0.5154, 0.9371, 0.4358], ["O", 0.5291, 0.5001, 0.4346], ["B", 0.6456, 0.6335, 0.7836], ["O", 0.7882, 0.5806, 0.5077], ["O", 0.1758, 0.3586, 0.5425], ["B", 0.237, 0.3398, 0.5093], ["B", 0.8063, 0.4903, 0.931], ["B", 0.9655, 0.421, 0.7235], ["O", 0.5765, 0.5593, 0.4975], ["O", 0.3304, 0.2723, 0.757], ["O", 0.9565, 0.1201, 0.5654], ["O", 0.2491, 0.4283, 0.4826], ["O", 0.1044, 0.7309, 0.5855], ["O", 0.9097, 0.7718, 0.6083], ["B", 0.9306, 0.8997, 0.4375], ["O", 0.8597, 0.8919, 0.4058], ["B", 0.9668, 0.0225, 0.5894], ["O", 0.1913, 0.1104, 0.7684], ["B", 0.3128, 0.4769, 0.8469], ["B", 0.3102, 0.2724, 0.8812], ["O", 0.8876, 0.4193, 0.9111], ["O", 0.3548, 0.1509, 0.8094], ["B", 0.3315, 0.3117, 0.72], ["O", 0.13, 0.2954, 0.6048], ["B", 0.4939, 0.5479, 0.469], ["O", 0.8203, 0.877, 0.6606], ["B", 0.9838, 0.7901, 0.4985], ["O", 0.8194, 0.0541, 0.5177], ["O", 0.4439, 0.7901, 0.963], ["O", 0.014, 0.5272, 0.711], ["B", 0.3342, 0.17, 0.5345], ["B", 0.3219, 0.0888, 0.8415], ["O", 0.1573, 0.6665, 0.6899], ["O", 0.8248, 0.5153, 0.6082], ["B", 0.7052, 0.0094, 0.5113], ["O", 0.4071, 0.444, 0.8265], ["O", 0.1462, 0.633, 0.9851], ["O", 0.6255, 0.75, 0.7741], ["O", 0.5698, 0.5651, 0.806], ["O", 0.785, 0.0784, 0.6746], ["O", 0.8994, 0.33, 0.4803], ["O", 0.0765, 0.3279, 0.9033], ["B", 0.8275, 0.7808, 0.6368], ["O", 0.1501, 0.1536, 0.4071], ["O", 0.9178, 0.0348, 0.6246], ["B", 0.1218, 0.5828, 0.7157], ["O", 0.2759, 0.8754, 0.7868], ["O", 0.3895, 0.3163, 0.9057], ["O", 0.3969, 0.048, 0.7161], ["O", 0.1026, 0.8159, 0.504], ["O", 0.3092, 0.9601, 0.9639], ["O", 0.4477, 0.3074, 0.9688], ["O", 0.7581, 0.4426, 0.9633], ["O", 0.2409, 0.3794, 0.8642], ["O", 0.1265, 0.6221, 0.4037], ["O", 0.6448, 0.6002, 0.5868], ["B", 0.6002, 0.8718, 0.4626], ["B", 0.0135, 0.8089, 0.5911], ["B", 0.187, 0.8308, 0.8994], ["O", 0.6991, 0.7607, 0.5319], ["B", 0.496, 0.0418, 0.6282], ["B", 0.9722, 0.3448, 0.9258], ["O", 0.3343, 0.7452, 0.6604], ["O", 0.8056, 0.344, 0.4194], ["O", 0.0392, 0.544, 0.6107], ["O", 0.7031, 0.3891, 0.5009], ["B", 0.1299, 0.0471, 0.7408], ["O", 0.6076, 0.0232, 0.6437], ["B", 0.1913, 0.2789, 0.5726], ["O", 0.3303, 0.7898, 0.5938], ["O", 0.5415, 0.1755, 0.9227], ["O", 0.4555, 0.6335, 0.6166], ["B", 0.3064, 0.511, 0.7438]]}, "structure_after_r2scan": {"lattice_angstrom": [[11.106, 0.0, 0.0], [0.0, 11.106, 0.0], [0.0, 0.0, 35.028]], "sites_fractional": [["Si", 0.0548, 0.041, 0.3985], ["Ge", 0.2515, 0.2515, 0.3843], ["Si", 0.0211, 0.5083, 0.3964], ["Ge", 0.2264, 0.7342, 0.4126], ["Si", 0.5442, 0.0074, 0.4002], ["Ge", 0.7309, 0.2354, 0.3916], ["Si", 0.4557, 0.4574, 0.3966], ["Ge", 0.7441, 0.7682, 0.398], ["Si", 0.1186, 0.3821, 0.3513], ["Ge", 0.3904, 0.1069, 0.3584], ["Si", 0.1301, 0.8725, 0.3594], ["Ge", 0.3669, 0.6318, 0.3616], ["Si", 0.6088, 0.373, 0.3553], ["Ge", 0.8903, 0.123, 0.3584], ["Si", 0.624, 0.877, 0.3529], ["Ge", 0.8725, 0.6228, 0.3611], ["Si", 0.0005, 0.2497, 0.316], ["Ge", 0.2484, 0.9952, 0.3182], ["Si", 0.0002, 0.7512, 0.3204], ["Ge", 0.2528, 0.5073, 0.3169], ["Si", 0.499, 0.2423, 0.3169], ["Ge", 0.7541, 0.0032, 0.3174], ["Si", 0.4979, 0.7455, 0.3185], ["Ge", 0.7447, 0.5003, 0.319], ["Si", 0.1223, 0.125, 0.2774], ["Ge", 0.3778, 0.375, 0.2774], ["Si", 0.1223, 0.625, 0.2774], ["Ge", 0.3778, 0.875, 0.2774], ["Si", 0.6223, 0.125, 0.2774], ["Ge", 0.8778, 0.375, 0.2774], ["Si", 0.6223, 0.625, 0.2774], ["Ge", 0.8778, 0.875, 0.2774], ["Si", 0.0027, 0.0, 0.2378], ["Ge", 0.2472, 0.25, 0.2378], ["Si", 0.0027, 0.5, 0.2378], ["Ge", 0.2472, 0.75, 0.2378], ["Si", 0.5027, 0.0, 0.2378], ["Ge", 0.7472, 0.25, 0.2378], ["Si", 0.5027, 0.5, 0.2378], ["Ge", 0.7472, 0.75, 0.2378], ["Si", 0.1223, 0.375, 0.1982], ["Ge", 0.3778, 0.125, 0.1982], ["Si", 0.1223, 0.875, 0.1982], ["Ge", 0.3778, 0.625, 0.1982], ["Si", 0.6223, 0.375, 0.1982], ["Ge", 0.8778, 0.125, 0.1982], ["Si", 0.6223, 0.875, 0.1982], ["Ge", 0.8778, 0.625, 0.1982], ["Si", 0.0027, 0.25, 0.1585], ["Ge", 0.2472, 0.0, 0.1585], ["Si", 0.0027, 0.75, 0.1585], ["Ge", 0.2472, 0.5, 0.1585], ["Si", 0.5027, 0.25, 0.1585], ["Ge", 0.7472, 0.0, 0.1585], ["Si", 0.5027, 0.75, 0.1585], ["Ge", 0.7472, 0.5, 0.1585], ["Si", 0.1223, 0.125, 0.1189], ["Ge", 0.3778, 0.375, 0.1189], ["Si", 0.1223, 0.625, 0.1189], ["Ge", 0.3778, 0.875, 0.1189], ["Si", 0.6223, 0.125, 0.1189], ["Ge", 0.8778, 0.375, 0.1189], ["Si", 0.6223, 0.625, 0.1189], ["Ge", 0.8778, 0.875, 0.1189], ["Si", 0.9979, 0.0017, 0.0784], ["Ge", 0.2461, 0.252, 0.0805], ["Si", 0.9957, 0.5047, 0.0785], ["Ge", 0.2445, 0.7539, 0.0816], ["Si", 0.5084, 0.9965, 0.0773], ["Ge", 0.7538, 0.2411, 0.0767], ["Si", 0.5013, 0.5003, 0.082], ["Ge", 0.7449, 0.755, 0.0776], ["Si", 0.1098, 0.3653, 0.0406], ["Ge", 0.3771, 0.127, 0.0423], ["Si", 0.1138, 0.8661, 0.0425], ["Ge", 0.3883, 0.6347, 0.0437], ["Si", 0.6187, 0.3766, 0.0438], ["Ge", 0.8751, 0.1085, 0.0309], ["Si", 0.6311, 0.8796, 0.0323], ["Ge", 0.8793, 0.6359, 0.0374], ["Si", 0.0276, 0.219, 0.9979], ["Ge", 0.2297, 0.0119, 0.0071], ["Si", 0.0234, 0.7298, 0.9923], ["Ge", 0.2193, 0.5332, 0.0179], ["Si", 0.5062, 0.2486, 0.0058], ["Ge", 0.7812, 0.952, 0.9716], ["Si", 0.5163, 0.7343, 0.9993], ["Ge", 0.7165, 0.5219, 0.0052], ["O", 0.6317, 0.1209, 0.4093], ["B", 0.1337, 0.5965, 0.6021], ["B", 0.6504, 0.0075, 0.663], ["O", 0.408, 0.8184, 0.7983], ["O", 0.2986, 0.1753, 0.8591], ["O", 0.7089, 0.59, 0.7577], ["B", 0.2633, 0.5345, 0.4896], ["O", 0.3186, 0.9826, 0.8319], ["O", 0.3048, 0.7796, 0.5267], ["O", 0.9506, 0.3256, 0.6122], ["O", 0.6014, 0.6224, 0.9867], ["O", 0.9871, 0.3631, 0.6986], ["O", 0.1845, 0.6144, 0.5048], ["B", 0.5806, 0.7496, 0.5241], ["B", 0.1721, 0.6359, 0.8656], ["B", 0.7427, 0.5671, 0.6061], ["B", 0.5335, 0.6324, 0.5886], ["B", 0.4829, 0.8292, 0.7675], ["O", 0.6572, 0.75, 0.4395], ["B", 0.8613, 0.1091, 0.5436], ["B", 0.3363, 0.6748, 0.6222], ["O", 0.3758, 0.5206, 0.7461], ["O", 0.3766, 0.5707, 0.4798], ["B", 0.2352, 0.7435, 0.6846], ["O", 0.4419, 0.0823, 0.515], ["O", 0.9655, 0.4248, 0.4297], ["B", 0.8126, 0.3103, 0.5127], ["B", 0.3093, 0.1862, 0.7602], ["O", 0.9449, 0.6693, 0.956], ["B", 0.7967, 0.6799, 0.5193], ["O", 0.7474, 0.4333, 0.8024], ["O", 0.3516, 0.36, 0.4075], ["O", 0.3989, 0.0717, 0.6287], ["O", 0.0839, 0.915, 0.9076], ["B", 0.3352, 0.8473, 0.9514], ["O", 0.7009, 0.9315, 0.4735], ["B", 0.5154, 0.0239, 0.5402], ["O", 0.911, 0.7252, 0.524], ["O", 0.1725, 0.5539, 0.731], ["O", 0.0162, 0.8903, 0.5753], ["O", 0.0539, 0.2085, 0.6584], ["B", 0.8007, 0.333, 0.8136], ["O", 0.1182, 0.9758, 0.7232], ["B", 0.8478, 0.95, 0.6523], ["O", 0.246, 0.5821, 0.6156], ["B", 0.0103, 0.9265, 0.9393], ["B", 0.6875, 0.4903, 0.5054], ["B", 0.4214, 0.5103, 0.7813], ["O", 0.7487, 0.6447, 0.6368], ["O", 0.6349, 0.0137, 0.5338], ["O", 0.2404, 0.5916, 0.8355], ["O", 0.467, 0.9303, 0.7461], ["B", 0.8839, 0.3564, 0.4493], ["B", 0.4846, 0.9856, 0.712], ["O", 0.2807, 0.404, 0.6982], ["B", 0.9451, 0.4462, 0.6053], ["B", 0.0115, 0.2442, 0.6929], ["B", 0.1994, 0.8961, 0.7388], ["O", 0.3011, 0.2244, 0.4942], ["B", 0.4483, 0.2598, 0.9328], ["O", 0.7811, 0.6071, 0.9211], ["O", 0.1356, 0.128, 0.9854], ["O", 0.7704, 0.7995, 0.9521], ["O", 0.8285, 0.2262, 0.5399], ["B", 0.1446, 0.4316, 0.888], ["O", 0.0436, 0.8614, 0.971], ["O", 0.4704, 0.9783, 0.5737], ["O", 0.1509, 0.7532, 0.8696], ["O", 0.1242, 0.5503, 0.8901], ["B", 0.7665, 0.4869, 0.7669], ["O", 0.5974, 0.0011, 0.6979], ["B", 0.0455, 0.2536, 0.6221], ["O", 0.2526, 0.809, 0.718], ["B", 0.602, 0.1134, 0.95], ["O", 0.606, 0.1575, 0.9868], ["B", 0.3678, 0.7612, 0.5589], ["B", 0.3164, 0.9017, 0.8017], ["O", 0.0074, 0.9865, 0.4391], ["O", 0.5348, 0.8018, 0.4934], ["O", 0.8432, 0.4285, 0.7433], ["O", 0.6718, 0.0211, 0.9401], ["O", 0.9101, 0.9949, 0.9407], ["B", 0.1966, 0.7349, 0.5136], ["O", 0.2703, 0.8014, 0.9212], ["O", 0.344, 0.2283, 0.6686], ["O", 0.9731, 0.2893, 0.9606], ["O", 0.4971, 0.7133, 0.5554], ["O", 0.9325, 0.7983, 0.4627], ["B", 0.3776, 0.1108, 0.6644], ["O", 0.2763, 0.1379, 0.5556], ["O", 0.0078, 0.16, 0.7213], ["O", 0.8488, 0.2417, 0.825], ["B", 0.832, 0.6985, 0.9428], ["O", 0.5179, 0.9233, 0.4362], ["O", 0.5241, 0.4968, 0.4359], ["B", 0.6002, 0.6349, 0.7695], ["O", 0.785, 0.5661, 0.5053], ["O", 0.1705, 0.3173, 0.5399], ["B", 0.2305, 0.3196, 0.5055], ["B", 0.814, 0.4931, 0.9326], ["B", 0.933, 0.4533, 0.7178], ["O", 0.5728, 0.5337, 0.5003], ["O", 0.3768, 0.2548, 0.736], ["O", 0.9166, 0.08, 0.5771], ["O", 0.2282, 0.4188, 0.4831], ["O", 0.1049, 0.699, 0.5812], ["O", 0.9185, 0.7327, 0.6101], ["B", 0.93, 0.8895, 0.4371], ["O", 0.8582, 0.8823, 0.4057], ["B", 0.9621, 0.981, 0.5947], ["O", 0.1944, 0.1567, 0.7513], ["B", 0.2834, 0.4785, 0.8337], ["B", 0.3125, 0.2814, 0.8751], ["O", 0.9017, 0.4289, 0.9128], ["O", 0.3571, 0.1595, 0.795], ["B", 0.3348, 0.2947, 0.701], ["O", 0.1327, 0.2115, 0.5982], ["B", 0.4898, 0.532, 0.4717], ["O", 0.8092, 0.834, 0.6598], ["B", 0.9844, 0.7776, 0.4975], ["O", 0.8356, 0.027, 0.5155], ["O", 0.4303, 0.7778, 0.9641], ["O", 0.9699, 0.5692, 0.7112], ["B", 0.3382, 0.1442, 0.5218], ["B", 0.3221, 0.1033, 0.8276], ["O", 0.1215, 0.6885, 0.6813], ["O", 0.8324, 0.491, 0.596], ["B", 0.7203, 0.9906, 0.5062], ["O", 0.3634, 0.4383, 0.8088], ["O", 0.1442, 0.6402, 0.99], ["O", 0.5713, 0.7483, 0.7589], ["O", 0.5261, 0.5622, 0.7911], ["O", 0.7698, 0.0393, 0.6619], ["O", 0.9031, 0.336, 0.4873], ["O", 0.0943, 0.3434, 0.9079], ["B", 0.8292, 0.738, 0.6363], ["O", 0.1467, 0.1499, 0.4092], ["O", 0.9528, 0.9723, 0.6338], ["B", 0.0874, 0.603, 0.7065], ["O", 0.2227, 0.9108, 0.7772], ["O", 0.3773, 0.3148, 0.905], ["O", 0.3855, 0.0366, 0.6958], ["O", 0.1018, 0.8069, 0.5048], ["O", 0.3095, 0.9568, 0.9663], ["O", 0.4366, 0.3086, 0.9683], ["O", 0.7629, 0.4405, 0.9635], ["O", 0.2388, 0.3908, 0.8613], ["O", 0.1171, 0.6059, 0.4109], ["O", 0.6399, 0.5723, 0.5839], ["B", 0.6041, 0.8527, 0.4607], ["B", 0.0124, 0.7744, 0.5889], ["B", 0.168, 0.8278, 0.9012], ["O", 0.7001, 0.7428, 0.533], ["B", 0.4877, 0.0082, 0.6111], ["B", 0.9844, 0.3529, 0.9281], ["O", 0.3257, 0.7286, 0.6603], ["O", 0.7835, 0.3066, 0.4336], ["O", 0.0494, 0.5085, 0.6081], ["O", 0.7048, 0.3715, 0.512], ["B", 0.1064, 0.0948, 0.732], ["O", 0.5948, 0.9834, 0.6288], ["B", 0.1906, 0.223, 0.5647], ["O", 0.3287, 0.772, 0.5941], ["O", 0.5231, 0.1673, 0.9238], ["O", 0.4581, 0.6194, 0.6171], ["B", 0.2755, 0.4921, 0.7252]]}, "definitions": "The barrier for holes is the channel's valence edge less the insulator's, and that for electrons is the insulator's conduction edge less the channel's. By our own rule, the glass's valence edge passes over one filled level for every 20 anions, which in oxides usually puts it 0.2 to 0.7 eV under the highest, and with nitrogen can put it further. Its conduction edge passes over up to as many empty levels that are spread over fewer than ten atoms.", "run_times": ["r²SCAN and HSE06 on the channel's crystal in our DFT code (8 atoms): 40 s on 16 vCPUs (AMD EPYC).", "melt, quench and vibrations of the glass with PET-MAD, 6 runs (130 atoms): 1,594 to 1,760 s each on 4 vCPUs (Intel Xeon).", "r²SCAN relaxation of the glass in our DFT code, 6 runs (130 atoms): 505 to 1,236 s each on 16 vCPUs (AMD EPYC, Intel Xeon).", "levels of the glass in our DFT code, once with HSE06 and twice with dielectric-dependent PBE0, 6 runs (130 atoms): 222 to 370 s each on 16 vCPUs (AMD EPYC, Intel Xeon).", "melt and quench of the insulator on the channel with PET-MAD, 10 runs (254 atoms): 621 to 2,424 s each on 16 vCPUs (AMD EPYC, Intel Xeon).", "r²SCAN relaxation of the stack in our DFT code, 10 runs (254 atoms): 143 to 361 s each on 16 vCPUs (AMD EPYC, Intel Xeon)."]}